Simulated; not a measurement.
{"formula": "Mg4AgZn", "space_group": "I422", "property": "relaxed structure and formation energy", "method": {"name": "r²SCAN", "program": "dft", "known_error": "On alloys and other crystals with few anions or none in our tests, it missed measured formation enthalpies by 0.05 eV per atom and volumes by 1.5% on average. Its competing phases and elements may have used one too. Put on one zero, their energies agreed within 0.13 meV per atom in nine of ten, but about one magnetic run in fifty ended in another state."}, "notes": ["A learned potential took the relaxation's first steps, and DFT finished it. No distortion of lower symmetry was looked for, except any that an order of spins or orbitals brings, so the crystal may be unstable against one.", "The hull is built from a list of measured and predicted phases of these elements, in the same method. Most of those were relaxed by a learned potential and then loosely by DFT, which in a few left the potential's cell as it was.", "In our tests the cohesive energies of 22 transition metals missed by 0.4 eV per atom on average, and a compound carries its elements' errors in proportion.", "The states at the Fermi level are averaged over about 0.1 eV.", "The formation energy is relative to hcp Mg, fcc Ag and hcp Zn.", "Our list of phases has no other structure of this formula, so none was compared."], "values": {"formation_energy_eV_per_atom": -0.11, "energy_above_hull_meV_per_atom": 22, "cohesive_energy_eV_per_atom": 1.97, "band_gap_eV": 0.0, "states_at_fermi_level_per_eV_per_atom": 0.31, "unenhanced_sommerfeld_coefficient_mJ_per_K2_per_mol_of_atoms": 0.72, "density_g_per_cm3": 3.76, "volume_Å3_per_atom": 19.89, "magnetic_order": "none", "dimensions_of_bonding": 3, "is_polar": false, "nearest_neighbours_Å": {"Ag–Zn": 2.66, "Mg–Ag": 2.84}, "neighbours": {"Mg": "2 Ag at 2.84 Å, 2 Zn at 2.84 Å and 11 Mg at 3.08 to 3.55 Å", "Ag": "2 Zn at 2.66 Å and 8 Mg at 2.84 Å", "Zn": "2 Ag at 2.66 Å and 8 Mg at 2.84 Å"}, "lowest_mixture_of_other_formulas": [{"formula": "Mg26Ag7", "space_group": "Fm-3", "share_of_atoms": 0.688, "formation_energy_eV_per_atom": -0.117, "structure_is_from": "the Materials Project"}, {"formula": "MgZn2", "space_group": "P6_3/mmc", "share_of_atoms": 0.25, "formation_energy_eV_per_atom": -0.165, "structure_is_from": "the Materials Project"}, {"formula": "Mg2Ag", "space_group": "Fd-3m", "share_of_atoms": 0.062, "formation_energy_eV_per_atom": -0.16, "structure_is_from": "Alexandria"}], "energy_above_that_mixture_meV_per_atom": 22}, "structure": {"cell": {"a": 6.698, "c": 5.32}, "sites": [["Mg", "8j", 0.1623, 0.6623, 0.25], ["Ag", "2a", 0, 0, 0], ["Zn", "2b", 0, 0, 0.5]], "relaxed_in": "r²SCAN", "before_relaxation": {"source": "a calculated one from the Alexandria database", "space_group": "I422", "cell": {"a": 6.689, "c": 5.465}, "sites": [["Mg", "8j", 0.1639, 0.6639, 0.25], ["Ag", "2a", 0, 0, 0], ["Zn", "2b", 0, 0, 0.5]]}}, "notes_on_the_results": {"notes": ["The relaxed crystal is itself among the listed phases, one from Alexandria.", "No lower state came from starting with parallel spins."]}, "run_times": {"relaxation_and_ground_state": ["The learned potential PET-MAD, first guess at the structure, which DFT may not use (6 atoms): 19 s on 4 vCPUs (AMD EPYC).", "r²SCAN single point, 5 runs (6 atoms): from 9 s (256 k-points, light settings) to 16 s (256 k-points, spin-polarised, light settings) on 4 vCPUs (AMD EPYC), summing to 68 s.", "r²SCAN relaxation (6 atoms, 7×7×7 k-mesh, 4 steps): 14 s on 4 vCPUs (AMD EPYC).", "r²SCAN relaxation (6 atoms, 9×9×9 k-mesh, 5 steps): 10 s on 16 vCPUs (AMD EPYC).", "r²SCAN single point with band energies (6 atoms, 360 k-points, bands at 216 k-points): 31 s on 4 vCPUs (AMD EPYC).", "Together these used 11 vCPU-minutes."]}}